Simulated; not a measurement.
{"property": "binding of a point defect to a dislocation", "host": "AlSb", "host_structure": "zinc-blende", "dislocation": "90° Shockley partial", "burgers_vector": "1/6⟨112⟩, 2.52 Å long", "line": "⟨110⟩", "glide_plane": "{111}", "core": "Al core", "form": "glide set, with the double-period reconstruction", "defect": "Al in place of Sb", "series": ["Substitutes for Sb, and its vacancy, at the 90° Shockley partial (Al core; double period) in AlSb, by defect", "Al in place of Sb at the dislocations of AlSb, by dislocation"], "definition": "The defect's energy in the perfect crystal less that at its best place found at the core, each over the same cell without it, so that a positive value means attraction. The defect is defined by the atoms added and removed, and may take any shape. The main value has the Fermi level at the middle of each method's own gap, and on each side the charge that HSE06 makes stable there, among those found. The cores' own bands keep their filling.", "cell": "A periodic cell of 576 atoms, 17.5 Å long along the line, has two straight dislocations of opposite sign, joined by a ribbon of intrinsic stacking fault. Each lies 21 Å from the nearest other, and the cell was strained to cancel its mean stress, except along the line. The two cores are chemically unlike, and can carry opposite charges, which shifts each one's electrostatic potential. One dislocation takes the defect.", "method": "Plane-wave PAW DFT in our DFT code, at 0 K, with no vibrations or spin–orbit coupling. Every run has a cutoff of 330 eV (the middle of its fade, and below the program's default for many elements), with our DFT code's larger frozen core for Sb, and Gaussian smearing of 0.01 eV. r²SCAN relaxed the structures, at its own lattice. The values in HSE06 and a dielectric-dependent r²SCAN hybrid (9.7% exact exchange, which is 1/ε∞ in r²SCAN) are single points on those. Each supercell's energy follows our DFT code's search for lower electronic states, magnetic ones included. The reference is a perfect supercell of 576 atoms with the same length along the line. Forces are under 0.02 eV/Å, at the k-point (¼, ¼, ¼). Charged cells have Kumagai and Oba's correction, with r²SCAN's static permittivity (a mean of 11.6), and the two cells are aligned by the potential at the atoms farthest from the cores. A charge counts only where our own test finds its carriers bound to the defect, and not spread through the cell or along a core. A carrier that only a hybrid's own relaxation would trap is missed.", "search": "At the core the learned potential PET-MAD made 64 relaxations, from unlike sites and from random leaps. At each charge of the main search another learned potential relaxed 44 starts. DFT relaxed 34 structures: the lowest of those and some sites picked for their strain or bonding, and at other charges its own lowest and some with a bond opened, and some for their likeness to the crystal's best. The perfect crystal was searched likewise, with 14 in DFT.", "known_errors": "This kind of calculation missed its small check against measurements. In Si, r²SCAN binds neutral O 44% and neutral B 90% more strongly than measured, and neutral Au 53% more weakly, though measurements average over sites. A weaker check of sites, mostly against images of nitride alloys, passed with 9 of 10: in eight cases in GaN, AlN and diamond (four from one experiment) r²SCAN puts the solute on the observed side of the core, as its size alone would, and in GaN it picks the dislocation that gathers more Al, but not the one that gathers more Mg. Binding energies in other hosts, and the charge levels, are unchecked. In 15 repeats, a cell with 1.8 times the atoms changed r²SCAN's binding by 0.025 eV (3%) on average, and by up to 0.08 eV (20%) for a charged dopant in GaAs. In 5, a longer line changed it by 0.016 eV (1%) on average. In 29 random cases, two searches from different seeds, one twice as wide and neither with exchanges of atoms, gave main values within 0.05 eV in 25. For a vacancy and an interstitial in SiC they differed by 0.6 and 0.7 eV (19 and 66%). In 6 cases the energy at some charge differed by over 0.1 eV, so the other charges and the levels are less sure. On 67 bindings in 14 semiconductors, r²SCAN in VASP differed by 0.024 eV (2%) on average, and at most by 0.18 eV (43%), for Cu in InP. That leaves out five in which VASP ended in another spin state, and those in which it gave no value. In 58 tests of r²SCAN, PBEsol and RPBE on small cells, these settings gave forces within 0.5% of those at 600 eV with the default cores.", "charge": {"at_the_core": 0, "in_the_perfect_crystal": -2}, "binding_energy_eV": {"r²SCAN": 0.74, "HSE06": 0.82, "dielectric-dependent r²SCAN hybrid": 0.78}, "by_charge": {"+3": {"r²SCAN at the core": "5 Al at 2.52–2.95 Å, 1.0 μB, but not stable while the clean core is neutral, so the core itself may hold these carriers", "r²SCAN in the perfect crystal": "not calculated"}, "+2": {"r²SCAN at the core": "5 Al at 2.52–2.95 Å, 0.0 μB", "r²SCAN in the perfect crystal": "leaves holes in a band"}, "+1": {"r²SCAN at the core": "5 Al at 2.55–3.01 Å, 1.0 μB", "r²SCAN in the perfect crystal": "4 Al at 2.67–2.69 Å, 3.0 μB", "binding_eV": {"r²SCAN": 1.62, "HSE06": 1.75}}, "0": {"r²SCAN at the core": "5 Al at 2.55–3.04 Å, 0.0 μB", "r²SCAN in the perfect crystal": "4 Al at 2.62–2.64 Å, 2.0 μB", "binding_eV": {"r²SCAN": 1.27, "HSE06": 1.38}}, "−1": {"r²SCAN at the core": "4 Al at 2.57–2.70 Å, 1.0 μB", "r²SCAN in the perfect crystal": "4 Al at 2.53–2.62 Å, 1.0 μB"}, "−2": {"r²SCAN at the core": "4 Al at 2.54–2.58 Å, 0.0 μB", "r²SCAN in the perfect crystal": "4 Al at 2.51 Å, 0.0 μB"}}, "charge_levels": {"about": "Transitions between the charges that count, in eV above the perfect crystal's valence edge, so with no shallow, hydrogen-like ones. HSE06 has only the charges that r²SCAN makes stable, or nearly so, in or near its gap, at the core or in the crystal. The core's are given only within the window in which the clean core stays neutral, as judged by the clean array's bands and by opening a bond to trap two carriers.", "r²SCAN": {"crystal's_gap": 1.52, "in_the_perfect_crystal": {"+1/0": 0.04, "0/−1": 0.32, "−1/−2": 0.66}, "window": [0.31, 0.85], "at_the_core": {"+1/0": 0.39}, "binding_eV_with_the_Fermi_level_at_the_window's_ends": [1.35, 0.56]}, "HSE06": {"crystal's_gap": 1.79, "in_the_perfect_crystal": {"+1/0": 0.16, "0/−1": 0.45, "−1/−2": 0.78}, "window": [0.37, 1.15], "at_the_core": {"+2/+1": 0.47, "+1/0": 0.53}, "binding_eV_with_the_Fermi_level_at_the_window's_ends": [1.64, 0.31]}}, "by_place": {"about": "r²SCAN's binding at each unlike place that it relaxed, with the charge 0 there and in the perfect crystal. It leaves out 2 where the defect didn't hold that charge or the other dislocation changed, which may be lower.", "columns": ["x from the core's middle (Å)", "y", "the clean site's volume (% over the crystal's)", "nearest atoms", "binding (eV)"], "rows": [[-0.1, -0.8, 2.3, "5 Al at 2.55–3.04 Å, with 0 μB, for 2 in the crystal", 1.27], [0.1, -0.7, 2.0, "5 Al at 2.56–3.03 Å, with 0 μB, for 2 in the crystal", 1.23], [-0.1, -0.8, 2.0, "5 Al at 2.55–2.97 Å, with 0 μB, for 2 in the crystal", 1.06], [-4.2, -0.9, -2.9, "4 Al at 2.50–2.73 Å, with 0 μB, for 2 in the crystal", 0.93], [3.7, 3.1, -3.3, "4 Al at 2.51–2.76 Å, with 0 μB, for 2 in the crystal", 0.29], [1.4, -4.2, 4.9, "4 Al at 2.58–2.77 Å, with 0 μB, for 2 in the crystal", 0.17], [-2.3, -4.2, 7.0, "4 Al at 2.60–2.79 Å, with 0 μB, for 2 in the crystal", 0.16], [0.8, -4.4, 4.9, "3 Al at 2.54–2.55 Å, with 0 μB, for 2 in the crystal", -0.13]]}, "structures_in_r²SCAN": {"about": "Of the main states. Atoms are given in Å from the guest, with z along the line, and at the core y normal to {111}. The crystal's nearest neighbours are 2.68 Å apart. A Löwdin charge depends on its basis, and suits only a comparison of the two places.", "clean_core": {"period_ang": 8.74, "in_8.74_ang_of_line": {"rings_of_3_4_5_or_7_atoms": {"5": 4, "7": 8}, "atoms_without_their_four_usual_neighbours": {"Al bonded to 1 Al and 3 Sb": 4}}, "shortest_and_longest_bonds_ang": {"Al–Sb": [2.62, 2.8], "Al–Al": [2.6, 2.6]}, "least_and_greatest_bond_angle_deg": [91, 136]}, "at_the_core": {"ang_from_the_core's_middle": 0.8, "side": "away from the extra half-plane (stretched)", "clean_site's_Voronoi_volume_percent_over_the_crystal's": 2.3, "clean_site's_neighbours": {"Al": 4}, "nearest_atoms": "5 Al at 2.55–3.04 Å", "ang_off_its_site": 0.73, "host_atoms_that_moved_over_0.3_bonds": 0, "Lowdin_charge_e": -0.2, "moment_added_to_the_cell_muB": 0.0, "atoms": ["Al 0.00 0.00 0.00", "Al 0.13 1.08 2.31", "Al 0.13 -2.51 0.58", "Al -0.62 1.08 -2.31", "Al -2.65 0.99 0.81", "Al 2.79 0.98 0.69", "Sb 0.03 3.63 -1.67", "Sb 1.48 -3.52 -1.57", "Sb 0.91 0.02 -4.22", "Sb -2.44 -3.49 0.67", "Sb -4.20 0.04 -1.25", "Sb 4.31 0.02 -1.41", "Sb 0.00 3.71 2.76", "Al 0.34 -2.58 -3.82", "Al -2.98 1.09 -3.39", "Sb 1.49 -3.55 2.71", "Sb 0.81 -0.01 4.68", "Al -1.11 4.61 0.52"]}, "in_the_perfect_crystal": {"nearest_atoms": "4 Al at 2.51 Å", "ang_off_its_site": 0.0, "host_atoms_that_moved_over_0.3_bonds": 0, "Lowdin_charge_e": -0.38, "moment_added_to_the_cell_muB": 0.0, "charge_correction_eV": 0.22, "atoms": ["Al 0.00 0.00 0.00", "Al -1.18 0.84 -2.05", "Al -1.18 0.84 2.05", "Al 2.37 0.84 0.00", "Al 0.00 -2.51 0.00", "Sb -0.02 0.01 4.35", "Sb -0.02 0.01 -4.35", "Sb 2.54 3.54 0.00", "Sb 3.78 0.01 -2.16", "Sb -1.27 3.54 2.20", "Sb -2.49 -3.57 0.00", "Sb -1.27 3.54 -2.20", "Sb 3.79 0.01 2.16", "Sb 1.25 -3.57 2.16", "Sb 1.25 -3.58 -2.16", "Sb -3.76 0.02 -2.20", "Sb -3.76 0.02 2.20"]}}, "run_times": ["r²SCAN relaxation of the host alone in the dipole's cell, with a search for lower electronic states, in our DFT code (576 atoms): 659 s on 32 vCPUs (AMD EPYC).", "a search of a defect's sites and shapes, with the learned potential PET-MAD, 2 runs (576 atoms): 221 to 406 s each on 16 vCPUs (AMD EPYC, AMD EPYC 9755).", "r²SCAN relaxation of the defect in the dipole's cell, with a search for lower electronic states, in our DFT code, 34 runs (576 atoms): 35 to 254 s each on one H100.", "relaxations with a learned potential, and not DFT, 11 runs (576 atoms): 3 to 11 s each on one shared H100.", "r²SCAN relaxation of the host after the guest has left, in the dipole's cell, with a search for lower electronic states, in our DFT code, 4 runs (576 atoms): 48 to 52 s each on one H100.", "HSE06 single point of the defect in the dipole's cell, with a search for lower electronic states, in our DFT code, 5 runs (576 atoms): 62 to 83 s each on one H100.", "HSE06 single point of the host alone in the dipole's cell, with a search for lower electronic states, in our DFT code (576 atoms): 63 s on one H100.", "r²SCAN relaxation of carriers that the clean core traps, in the dipole's cell, with a search for lower electronic states, in our DFT code, 2 runs (576 atoms): 35 to 84 s each on one H100.", "HSE06 single point of carriers that the clean core traps, in the dipole's cell, with a search for lower electronic states, in our DFT code (576 atoms): 69 s on one H100.", "dielectric-dependent r²SCAN hybrid single point of the defect in the dipole's cell, with a search for lower electronic states, in our DFT code (576 atoms): 90 s on one H100.", "dielectric-dependent r²SCAN hybrid single point of the host alone in the dipole's cell, with a search for lower electronic states, in our DFT code (576 atoms): 90 s on one H100.", "r²SCAN relaxation of the host alone in the perfect supercell, with a search for lower electronic states, in our DFT code (576 atoms): 31 s on one H100.", "r²SCAN relaxation of the defect in the perfect supercell, with a search for lower electronic states, in our DFT code, 14 runs (576 atoms): 35 to 421 s each on one H100.", "HSE06 single point of the defect in the perfect supercell, with a search for lower electronic states, in our DFT code, 4 runs (576 atoms): 64 to 164 s each on one H100.", "HSE06 single point of the host alone in the perfect supercell, with a search for lower electronic states, in our DFT code (576 atoms): 67 s on one H100.", "dielectric-dependent r²SCAN hybrid single point of the defect in the perfect supercell, with a search for lower electronic states, in our DFT code (576 atoms): 91 s on one H100.", "dielectric-dependent r²SCAN hybrid single point of the host alone in the perfect supercell, with a search for lower electronic states, in our DFT code (576 atoms): 93 s on one H100."]}